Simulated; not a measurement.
{"step": "B2* → 2 B*", "face": "Rh(211)", "about": "Part of a survey of atoms and small clusters of C, B, Si and P, some with N or O, which a precursor or co-reactant might leave in the thermal atomic layer deposition of Rh on itself. The slab was cut from the crystal at rev-vdW-DF2's lattice (a = 3.811 Å), and is 8.4 Å thick, with its lowest 50% of atoms held. It has (111) terraces three atoms wide, between (100) steps. In rev-vdW-DF2's tests of this slab with Cl, CO and an adatom, a finer k-mesh than the energies' moved an energy of adsorption by up to 0.02 eV (1.3%), a wider cell (where the site was the same) by 0.006 eV (0.4%), and more held layers by 0.03 eV (1.7%), where the percentages are of those energies' mean size. The clean slab has no moment in rev-vdW-DF2, but r²SCAN+rVV10 has a magnetic state that is 2 meV an atom lower, which isn't used.", "method": "Plane-wave PAW DFT in our DFT code. rev-vdW-DF2 made the structures and vibrations, from starts that learned potentials proposed, and r²SCAN+rVV10, optB88-vdW and RPBE are single points on those structures. optB88-vdW is close kin to rev-vdW-DF2, so their agreement shows little, and RPBE has no dispersion, so it binds large fragments too weakly. A star marks what is adsorbed. Each fragment is alone in its cell on a clean face, where a film that grows is crowded and rough. Energies are electronic, with no zero-point energy unless they say so. The slab is Rh72, with its lowest 36 atoms held, in a cell of 1.07 nm² by 22.5 Å, with a dipole correction. Its k-mesh is 2×2 shifted for structures and 3×3 for energies, which are extrapolated from a Gaussian smearing of 0.2 eV. Each energy had a search for lower electronic states. rev-vdW-DF2's also tested for a magnet, and the other methods have spin only where it found one. Wavenumbers are with the slab held still, so by the reduced mass the stretch of a bond to one of its atoms is too low, by up to about half where that atom is much the lighter. Reactants and products are each at their lowest found, and apart, from runs that aren't among those timed here. Atoms count as bonded within 1.22 times the sum of their covalent radii plus 0.1 Å, and hollows of different stacking aren't told apart.", "search": "The learned potential PET-MAD began 18 scans and 40 guesses with the bonds half made, and refined the lowest, which it also tried at 24 other places. Another learned potential climbed from 32 copies of the lowest tops. DFT tried 2 of the lowest paths, and a lower one may exist. Moves between sites and conformers are taken to be faster than the step. One calculator jumped between all these structures, which is the likely cause of any warning on its trajectory's energy.", "known_errors": ["Against 15 barriers of small molecules on Ru, Rh, Ir and NiAl, derived from measurements (three are those of functionals that match molecular beams, one of them RPBE), the mean absolute error was 0.41 eV (46% of the mean size) in rev-vdW-DF2, 0.50 (55%) in r²SCAN+rVV10, 0.35 (39%) in optB88-vdW and 0.16 (18%) in RPBE. On average rev-vdW-DF2 put the 7 from the gas 0.56 eV (77%) too low, the 5 splittings on the surface 0.29 eV (31%) too low and the 3 recombinations 0.28 eV (22%) too high. In rev-vdW-DF2, 29 differences between them of over 0.2 eV (0.87 on average) were 58% off, and 86% had the right sign. So rev-vdW-DF2 missed our pass mark (0.2 eV and 25%, with differences under 50% off and 85% right in sign). RPBE met it. Trends between faces are barely tested. No measured case had a halogen, a precursor or a large ligand, or was on Mo or a silicide.", "No measured case had B, Si, P, a bare cluster or a C–C scission, and the error in an energy of formation grows with each atom.", "A random 162 steps were searched again on PET-MAD alone, about three times as hard and from another seed. In rev-vdW-DF2 its top was over 0.1 eV lower (about 14% of a typical barrier) in 24, and that much higher in 11. Only 10 of the lower ones were converged saddles that lead to the products, and those were at most 0.5 eV lower.", "As a test of the program alone, VASP made r²SCAN+rVV10 single points on the same structures for 1099 steps of smaller fragments without spin. Its barriers differed from our DFT code's by a mean 0.004 eV (0.6% of their mean size), and by at most 0.03."], "outcome": "The top is a saddle that was converged on DFT's forces, with a negative curvature along its mode. DFT relaxations from its two sides gave the structures before and after it. Those could stop at 0.05 eV/Å, so either may be a shelf and no true minimum.", "reaction_energy_eV": {"rev-vdW-DF2": -1.17, "r²SCAN+rVV10": -1.41, "optB88-vdW": -1.08, "RPBE": -1.09, "range": "0.33 eV, 28% of their mean size (0.33 eV without RPBE)", "signs": "agree"}, "in_rev-vdW-DF2": {"apart": {"B2*": "B to 3 Rh; B to 4 Rh", "B*": "B to 5 Rh"}, "along_the_path": {"before": {"eV_against_the_top_on_the_structures_mesh": -0.44, "parting_B1–B2_Å": 1.84, "bonded": "B to 3 Rh; B to 4 Rh"}, "top": {"eV_against_the_top_on_the_structures_mesh": 0.0, "parting_B1–B2_Å": 2.0, "bonded": "B to 3 Rh; B to 5 Rh"}, "after": {"eV_against_the_top_on_the_structures_mesh": -1.42, "parting_B1–B2_Å": 2.8, "bonded": "B to 5 Rh (×2)"}}, "at_the_top": {"bonds_to_the_slab_Å": {"B1–Rh(s)": [1.99, 2.11, 2.19], "B2–Rh(s)": [2.05, 2.06, 2.19, 2.22, 2.55]}, "own_bonds_Å": {"B1–B2": 2.0}, "bader_charge_e": 0.32, "bader_charges_e": {"B1": 0.18, "B2": 0.14}, "work_function_eV": {"clean": 5.15, "with_it": 5.27}, "d_band_centre_of_the_bonded_atoms_when_clean_eV": -1.78, "largest_move_of_a_slab_atom_Å": 0.48, "wavenumbers_cm-1": "208i 254 373 425 536 579", "structure_Å": "B1 0.00 0.00 0.27; B2 1.02 -1.71 0.05; Rh(s) 0.20 -0.57 -1.62; Rh(s) 0.47 1.90 -0.52; Rh(s) -1.03 -1.93 0.21; Rh(s) 2.36 -2.29 -1.38; Rh(s) 2.56 0.22 -0.57; Rh(s) 0.89 -3.93 0.05"}}, "run_times": ["a search for a fragment's poses with the learned potential PET-MAD (74 atoms): 257 s on 16 vCPUs (AMD EPYC).", "a search for a step's saddles with the learned potential PET-MAD (74 atoms): 624 s on 16 vCPUs (AMD EPYC).", "rev-vdW-DF2 search for a saddle and its ends in our DFT code, with the learned potential PET-MAD choosing the steps, 2 runs (74 atoms): 330 to 5,229 s each on 16 vCPUs (AMD EPYC, Intel Xeon).", "rev-vdW-DF2 relaxation of a slab in our DFT code (72 atoms): 34 s on 16 vCPUs (AMD EPYC).", "rev-vdW-DF2 single point on a slab in our DFT code, with a search for lower electronic states, 3 runs (72 to 74 atoms): 15 to 493 s each on 16 vCPUs (AMD EPYC, Intel Xeon).", "r²SCAN+rVV10 single point on a slab in our DFT code, with a search for lower electronic states, 2 runs (72 to 74 atoms): 139 to 533 s each on 16 vCPUs (AMD EPYC, Intel Xeon).", "optB88-vdW single point on a slab in our DFT code, with a search for lower electronic states, 2 runs (72 to 74 atoms): 33 to 44 s each on 16 vCPUs (AMD EPYC).", "RPBE single point on a slab in our DFT code, with a search for lower electronic states, 2 runs (72 to 74 atoms): 38 to 59 s each on 16 vCPUs (AMD EPYC).", "searches for saddles and their ends with a learned potential, and not DFT (74 atoms): 29 s on one shared H100.", "rev-vdW-DF2 force constants of an adsorbate by finite differences in our DFT code (74 atoms): 186 s on 16 vCPUs (Intel Xeon)."]}